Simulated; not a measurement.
{"formula": "UNI", "space_group": "P4/nmm", "property": "electric field gradients and quadrupole couplings", "method": {"name": "r²SCAN+rVV10", "program": "dft", "known_error": "In our tests on 74 crystals, none a known magnet or with a U, 83 quadrupole couplings lay typically 10% from the measured ones, but small ones can be far off, and in four salts with nearly degenerate d orbitals Fe's Mössbauer splittings were mostly 1.6 to 3 times too large."}, "notes": ["The gradients are for atoms at rest. Vzz is the tensor's principal value of largest size. A coupling is the size of eQVzz/h, for the isotope's tabulated quadrupole moment Q (Stone, IAEA, INDC(NDS)-0833, 2021).", "Spin–orbit coupling is left out, which can move the gradients at and beside U and I. In our tests it moved some heavy elements' by next to nothing, and Bi's in Bi₂Se₃ by over half.", "The gradients are those of the magnetic state, whose order, uneven filling of the orbitals or slight distortion can give a site a gradient or an asymmetry that the structure's symmetry forbids. Where it makes a site's atoms differ, the largest is given. An NQR line leaves out the hyperfine field of that order, which would split it.", "The remaining notes are on the crystal's structure and ground state.", "A partly filled 5f shell has several states in r²SCAN, and a calculation can end in one that is up to 0.1 eV per atom above the lowest, with another gap and another ranking of the magnetic orders. In our tests against measurement, r²SCAN bound U₂N₃ too strongly, by 0.12 to 0.15 eV per atom, though it had UN's formation energy right.", "The ground state's moments on uranium are the spins alone, without the orbital moments that spin–orbit coupling brings. The real moments on uranium, and their order, may be quite different, or they may vanish.", "r²SCAN+rVV10 can give a metal moments that are too large, or that the real one lacks, and can choose the wrong order."], "caution": "Some of these results are doubtful; see the notes after them.", "values": {"sites": {"U": {"Vzz_1e21_V_per_m2": null}, "N": {"Vzz_1e21_V_per_m2": 0.06, "asymmetry": 0.0, "isotope": "14N", "quadrupole_coupling_size_MHz": 0.031, "highest_NQR_line_MHz": 0.023}, "I": {"Vzz_1e21_V_per_m2": -2.31, "asymmetry": 0.0, "Vzz_axis": "along c", "isotope": "127I", "quadrupole_coupling_size_MHz": 38.4, "highest_NQR_line_MHz": 11.5}}}, "structure": {"origin_choice": 2, "cell": {"a": 3.909, "c": 9.418}, "sites": [["U", "2c", 0.25, 0.25, 0.1218], ["N", "2a", 0.75, 0.25, 0], ["I", "2c", 0.25, 0.25, 0.669]], "relaxed_in": "r²SCAN+rVV10", "starting_structure": "a measured one from the Crystallography Open Database"}, "ground_state": {"method": "r²SCAN+rVV10", "program": "dft", "energy_above_hull_meV_per_atom": 0, "magnetic_order": "ferromagnetic", "kind_of_order_is_decided_in_this_method": false}, "notes_on_the_results": {"notes": ["In 10²¹ V/m², Vzz comes out as +17.3 (asymmetry 0.00) at U. That isn't given as a value, since the f shell may be partly filled, and this calculation can't be relied on for which of its orbitals are filled.", "By Löwdin's projections, I's p orbital along the axis of Vzz holds 1.75 electrons, and the two across it 1.72 each on average. These counts move charge from anions to cations, so they compare only between sites with like neighbours, and to about 0.03 electron. In our tests an imbalance of under 0.2 electron followed the gradient poorly.", "At N, a coarser mesh of k-points may change the gradient by up to a quarter, or by 0.04 × 10²¹ V/m² where it is small.", "The remaining notes are on the crystal's structure and ground state.", "The magnetic order is undecided, since the lowest states are too close to rank with confidence.", "r²SCAN puts the filled 5f levels of uranium too high and the empty ones too low, which can close a gap, and then makes its magnetic order unreliable. Such salts are usually insulators, so the real crystal may well have a gap.", "Spin–orbit coupling takes the ground state's density of states at the Fermi level from 0.48 to 0.37 per eV per atom."]}, "run_times": {"this_property": ["r²SCAN+rVV10 single point with electric field gradients, 2 runs (6 atoms, spin-polarised): 41 s (1,280 k-points) and 57 s (2,700 k-points) on 16 vCPUs (AMD EPYC).", "r²SCAN+rVV10 single point (6 atoms, 1,024 k-points, spin-polarised): 37 s on 16 vCPUs (AMD EPYC).", "Together these used 36 vCPU-minutes."]}}